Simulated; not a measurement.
{"formula": "Ra3In2MoO9", "space_group": "P-3m1", "property": "spin–orbit splittings at the band edges", "method": {"name": "r²SCAN with spin–orbit coupling", "program": "dft", "known_error": "In our tests on 11 semiconductors with no atom heavier than tellurium, r²SCAN's split-off energies were typically 5% under the measured ones (in Carrier and Wei, arXiv:cond-mat/0403409), while its gaps are usually too narrow, and its spin splittings have had only one test against measurement (Sakano et al., arXiv:1205.3005)."}, "notes": ["The bands, and so the gap, were made self-consistent with spin–orbit coupling, with no atom moved.", "The crystal has an inversion, which with time reversal keeps every level twofold, so no band's spins are split.", "The remaining notes are on the crystal's structure and ground state.", "Nearly all the compounds of Ra from which the hull is built are copies of like elements' compounds, so a missing competing phase is likelier than usual.", "The gap in r²SCAN is typically 20 to 30% too narrow, by our tests."], "values": {"r²SCAN_gap_without_the_coupling_eV": 2.05, "r²SCAN_gap_with_the_coupling_eV": 1.98, "valence_top_at": "Γ", "conduction_bottom_at": "L", "valence_spin_splitting_meV": 0, "valence_spin_splitting_coefficient_α_eV_Å": 0, "conduction_spin_splitting_meV": 0, "conduction_spin_splitting_coefficient_α_eV_Å": 0}, "structure": {"cell": {"a": 5.958, "c": 7.288}, "sites": [["Ra", "1a", 0, 0, 0], ["Ra", "2d", "1/3", "2/3", 0.3203], ["In", "2d", "1/3", "2/3", 0.8352], ["Mo", "1b", 0, 0, 0.5], ["O", "3e", 0.5, 0, 0], ["O", "6i", 0.1542, 0.8458, 0.6511]], "relaxed_in": "r²SCAN", "starting_structure": "a guess, made by putting other elements into another crystal's structure, with its cell estimated from like compounds, by learned potentials and a fit to DFT's volumes"}, "ground_state": {"method": "r²SCAN", "program": "dft", "energy_above_hull_meV_per_atom": 0, "magnetic_order": "none"}, "notes_on_the_results": {"notes": ["Without the coupling, neither edge is a threefold level that lies clear of the other bands, so no split-off energy is given."]}, "run_times": {"this_property": ["r²SCAN+SOC single point with band energies (15 atoms, 4×4×4 k-mesh, with a search for the band edges over many further k-points): 3.9 min on 16 vCPUs (Intel Xeon)."]}}